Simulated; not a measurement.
{"formula": "CuAlGeS4", "space_group": "I-4", "property": "orbital make-up of the electronic states", "method": {"name": "r²SCAN, with Löwdin's projections of the states", "program": "our DFT code", "known_error": "In our tests on 61 crystals, our DFT code and VASP agreed within 0.05 eV on a centre and 1 point on a share nine times in ten, but another choice of orbitals often changes a share by 10 to 60% of itself, and typically moves a centre by 0.1 eV, or by 0.3 for an early metal's d and 0.7 for a metal's p."}, "notes": ["Our DFT code projects the states on free atoms' orbitals, made orthogonal by Löwdin's method, and our own script averages over energy, so counts and shares are approximate.", "A shell's centre is the mean energy of the middle 80% of its filled states, over all its element's atoms, and its marks are the means around their 10% and 90% points. Its count includes its share of the bonds, so a formally empty shell has one too.", "Energies are from the valence-band top, and states are counted down to −12 eV, or −17 for Al 3p, Ge 4s, Ge 4p and S 3p. A shell may have gaps between its marks, so its centre is a mean and needn't be a level. Weight in a distant band can pull a mark far out, and the centre too.", "The shares of the highest filled and the lowest empty state are means over any states that are degenerate with them. Those within 0.3 eV can differ, since a flatter band nearby can outweigh that state.", "The rest of the states lies in shells that aren't named, such as most elements' outer s, or in no orbital, as between the atoms. Most metals' empty p shells aren't projected on, so their neighbours' counts and shares take in part of that weight.", "The remaining notes are on the crystal's structure and ground state.", "r²SCAN puts Cu's and Ag's filled d levels too high, so such a compound's gap is typically 0.6 to 1.1 eV too narrow, and can close."], "values": {"filled_shells": {"Cu 3d": {"electrons_per_atom": 9.8, "centre_eV": -1.18, "lower_mark_eV": -3.2, "upper_mark_eV": -0.2}, "Al 3p": {"electrons_per_atom": 1.6, "centre_eV": null, "lower_mark_eV": null, "upper_mark_eV": -2.0}, "Ge 4s": {"electrons_per_atom": 1.2, "centre_eV": -10.34, "lower_mark_eV": -14.7, "upper_mark_eV": -6.4}, "Ge 4p": {"electrons_per_atom": 2.2, "centre_eV": null, "lower_mark_eV": null, "upper_mark_eV": -2.6}, "S 3p": {"electrons_per_atom": 4.7, "centre_eV": -3.3, "lower_mark_eV": -6.1, "upper_mark_eV": -0.8}}, "shares_within_0.3_eV_of_the_valence_band_top_percent": {"Cu 3d": 54, "S 3p": 40, "Ge 4p": 1, "Al 3p": 1, "the rest": 4}, "shares_within_0.3_eV_of_the_conduction_band_bottom_percent": {"S 3p": 46, "Ge 4s": 31, "Al 3p": 7, "Cu 3d": 4, "Ge 4p": 1, "the rest": 11}, "shares_of_the_highest_filled_state_percent": {"S 3p": 52, "Cu 3d": 43, "Ge 4p": 1, "Al 3p": 1, "the rest": 3}, "shares_of_the_lowest_empty_state_percent": {"S 3p": 48, "Ge 4s": 31, "Cu 3d": 6, "Al 3p": 4, "the rest": 12}}, "structure": {"cell": {"a": 5.338, "c": 10.031}, "sites": [["Cu", "2a", 0, 0, 0], ["Al", "2b", 0, 0, 0.5], ["Ge", "2c", 0, 0.5, 0.25], ["S", "8g", 0.2452, 0.2498, 0.3719]], "relaxed_in": "r²SCAN", "starting_structure": "a calculated one, made by putting other elements into a structure from the Materials Project or the Crystallography Open Database and relaxing it with the learned potential PET-OMat"}, "ground_state": {"method": "r²SCAN", "program": "our DFT code", "energy_above_hull_meV_per_atom": 0, "magnetic_order": "none"}, "notes_on_the_results": {"notes": ["Part of Al 3p lies far down, among the s bands, which pull its lower mark down to −13.9 eV, and can pull its centre too, which comes out at −7.02 eV, so neither is given as a value.", "Part of Ge 4p lies far down, among the s bands, which pull its lower mark down to −13.4 eV, and can pull its centre too, which comes out at −6.68 eV, so neither is given as a value."]}, "run_times": {"this_property": ["Our DFT code, r²SCAN single point with density of states (7 atoms, 6×6×6 k-mesh, 12×12×12 k-mesh for the density of states): 9 s on 16 vCPUs (AMD EPYC)."]}}